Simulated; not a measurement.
{"formula": "Sr2PbUS6", "space_group": "R3", "property": "refractive index and optical absorption", "method": {"name": "r²SCAN with spin–orbit coupling, by independent particles, with the shift that would give HSE06's gap without the coupling, and without excitons, local fields or phonons", "program": "dft", "known_error": "In our tests it missed 15 measured gaps of compounds of Tl, Pb or Bi by 0.4 eV on average, mostly too low, and eight refractive indices were 4% too high."}, "notes": ["Each transition is smeared by 0.1 eV, which limits how well an onset is placed.", "The remaining notes are on the crystal's structure and ground state.", "Without spin–orbit coupling, the gap in r²SCAN+rVV10 of a compound of Pb, Bi or Po can be far wider than the real one, as it is in PbTe and Bi₂Te₃.", "With spin–orbit coupling a gap in r²SCAN+rVV10 is usually too narrow, so it needn't be nearer the real one than the gap without."], "structure": {"cell": {"a": 7.243, "c": 18.287}, "sites": [["Sr", "3a", 0, 0, 0], ["Sr", "3a", 0, 0, 0.4883], ["Pb", "3a", 0, 0, 0.2115], ["U", "3a", 0, 0, 0.702], ["S", "9b", 0.0128, 0.3998, 0.4435], ["S", "9b", 0.0694, 0.6946, 0.2826]], "relaxed_in": "r²SCAN+rVV10", "starting_structure": "a calculated one from the Alexandria database"}, "values": {"refractive_index_at_long_wavelengths": 2.68, "electronic_permittivity": 7.16, "refractive_index_at_589_nm": 3.19, "refractive_index_at_589_nm_by_polarisation": {"across c": 3.15, "along c": 3.28}, "birefringence_at_long_wavelengths": 0.002, "birefringence_at_589_nm": 0.125, "abbe_number": null, "onset_of_direct_absorption_at_1_per_μm_eV": 1.56, "onset_above_band_gap_eV": 0.26, "onset_of_direct_absorption_at_10_per_μm_eV": 2.2, "direct_absorption_at_589_nm_per_μm": 6.4, "efficiency_of_an_ideal_solar_cell_0.5_μm_thick_by_direct_absorption_percent": 24.3}, "ground_state": {"method": "r²SCAN+rVV10", "program": "dft", "energy_above_hull_meV_per_atom": 85, "magnetic_order": "none"}, "notes_on_the_results": {"notes": ["Every transition is moved up by 1.03 eV, which without the coupling would make the least direct gap 1.71 eV, as in HSE06. The coupling narrows r²SCAN's least direct gap by 0.19 eV, to 0.49 eV, which the shift makes 1.52 eV. It narrows r²SCAN's band gap by 0.21 eV, and the same change turns the 1.51 eV in HSE06 into 1.30 eV.", "Some polarisation reaches 1 per μm at 1.52 eV, and at 1.63 eV all of them do, a spread of 0.11 eV. By axis, it is first reached at 1.63 eV across c and 1.52 eV along c.", "Up to 9 eV, the mean ε₂, smoothed by 0.1 eV, has peaks of 5.7 at 2.4 eV, 6.6 at 3.2 eV, 5.9 at 5.1 eV and 6.0 at 6.8 eV.", "Light of 589 nm lies above the direct gap, so the index there is the real part of a complex one, which we haven't tested and which can change fast with the wavelength. The mean index doesn't rise from 656 nm to 486, where it is 3.17 and 2.61, so it has no Abbe number.", "Sunlight (AM1.5G) offers 35.8 mA/cm² above the band gap of 1.30 eV, of which a film 500 nm thick on a mirror, with no reflection at its front, absorbs 26.4 by direct transitions. With only the radiative loss of a perfect absorber with that gap, a film's efficiency would be 24.3%. That is as uncertain as the absorption near the edge.", "Without the coupling, by the same functional and shift, absorption would reach 1 per μm at 1.97 eV, which is 0.46 eV above its band gap of 1.51 eV; the spread between polarisations would be 0.14 eV; at 589 nm the absorption would be 3.7 per μm and the index 3.28; a film's efficiency would be 18.0%.", "With an empty 5f shell, the real absorption can begin far under HSE06's gap. UO₃'s begins about 1 eV under it (Wei et al., Chem. Sci. 16, 6744, 2025), and uranyl salts absorb from 2.5 eV (Skrodzki et al., Sci. Rep. 8, 11629, 2018), though our HSE06 gives UO₂F₂ a gap of 5.0 eV. The shift exceeds the unshifted direct gap with the coupling, so the strength of the absorption near the edge is uncertain. The coupling could be strong enough here to have inverted the bands, which this crystal's symmetry wouldn't show. If it has, this isn't an ordinary insulator's spectrum. r²SCAN misplaces the f levels of uranium, so the transitions from or to them are unreliable.", "HSE06's own gap with the coupling is 1.05 eV, where this spectrum takes 1.30."]}, "run_times": {"this_property": ["r²SCAN single point, 2 runs (10 atoms): 17 s (50 k-points) and 24 s (5×5×5 k-mesh) on 4 vCPUs (Intel Xeon).", "r²SCAN single point with band energies (10 atoms, 98 k-points, bands at 89 k-points): 12 s on 16 vCPUs (Intel Xeon).", "r²SCAN single point with band energies (10 atoms, 98 k-points, bands at 31 k-points): 24 s on 4 vCPUs (Intel Xeon).", "HSE06 single point (10 atoms, 4×4×4 k-mesh): 65 s on 16 vCPUs (Intel Xeon).", "r²SCAN+SOC single point with band energies (10 atoms, 4×4×4 k-mesh, with a search for the band edges over many further k-points): 20 s on 16 vCPUs (Intel Xeon).", "r²SCAN+SOC ground state and band symmetries (10 atoms, 4×4×4 k-mesh): 30 s on 16 vCPUs (Intel Xeon).", "r²SCAN+SOC single point with independent-particle optics (10 atoms, 4×4×4 k-mesh, 12×12×12 k-mesh for the optics, 144 empty bands): 37 min on 16 vCPUs (Intel Xeon).", "r²SCAN single point with independent-particle optics (10 atoms, 4×4×4 k-mesh, 12×12×12 k-mesh for the optics, 114 bands): 72 s on 16 vCPUs (Intel Xeon).", "r²SCAN single point with independent-particle optics (10 atoms, 5×5×5 k-mesh, 114 bands, k·p interpolation between the k-points): 47 s on 4 vCPUs (AMD EPYC).", "Together these used 11 vCPU-hours."]}}